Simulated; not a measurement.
{"formula": "Ti5Ga4", "space_group": "P6_3/mcm", "property": "Bader charges", "method": {"name": "r²SCAN, with Bader's analysis of the density", "program": "our DFT code", "known_error": "In our tests on over 100 crystals, our DFT code's and VASP's mean charges of an element differed by 0.01 e in the median, and by about 0.3 e at most, in perchlorates, where our DFT code's match a calculation with all the electrons."}, "notes": ["Sites are numbered by element in the order of the structure's list, and are given only where an element's atoms differ by 0.05 e or more.", "A Bader charge is not an oxidation state: in a salt it's usually smaller, and in an alloy it also counts how the atoms share the space.", "Our own script averages the atoms' charges, and gives any maximum of the density on a bond between two like atoms of a non-metal or metalloid to those atoms.", "Electrons between the atoms, as in an electride, count as an atom's unless the density has a maximum there.", "The remaining notes are on the crystal's structure and ground state.", "r²SCAN can give a metal moments that are too large, or that the real one lacks, and can choose the wrong order."], "caution": "The crystal's structure or ground state is in some doubt; see the notes after the results.", "values": {"mean_charges_e": {"Ti": 1.08, "Ga": -1.34}, "charges_of_unlike_sites_e": {"Ti1": 0.98, "Ti2": 1.14, "Ga1": -0.99, "Ga2": -1.46}, "mean_basin_volumes_Å3": {"Ti": 12.0, "Ga": 21.0}}, "structure": {"cell": {"a": 7.831, "c": 5.423}, "sites": [["Ti", "4d", "1/3", "2/3", 0], ["Ti", "6g", 0.2807, 0, 0.25], ["Ga", "2b", 0, 0, 0], ["Ga", "6g", 0.6196, 0, 0.25]], "relaxed_in": "r²SCAN", "starting_structure": "a measured one from the Crystallography Open Database"}, "ground_state": {"method": "r²SCAN", "program": "our DFT code", "energy_above_hull_meV_per_atom": 18, "magnetic_order": "ferromagnetic", "kind_of_order_is_decided_in_this_method": false}, "notes_on_the_results": {"notes": ["The remaining notes are on the crystal's structure and ground state.", "The magnetic order is undecided, since the lowest states are too close to rank with confidence."]}, "run_times": {"this_property": ["Our DFT code, r²SCAN single point with Bader charges (18 atoms, 480 k-points, spin-polarised): 48 s on 16 vCPUs (AMD EPYC)."]}}